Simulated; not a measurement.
{"fragment": "H2", "formula": "H2", "covered_by": "I*, 3 in the cell, or 3.3 a nm²", "face": "CoAl(110)", "about": "Part of a network of reactions for the thermal atomic layer deposition of CoAl on itself. The slab was cut from the crystal at rev-vdW-DF2's lattice (a = 2.839 Å), and is 6.2 Å thick, with its lowest 50% of atoms held and Al and Co outermost. It's the face that NiAl and RhAl have lowest in rev-vdW-DF2, and its surface energy is 5% above that of CoAl's own lowest, (210), at the middle of the film's range of chemical potentials. In rev-vdW-DF2's tests of this slab with Cl, CO and an adatom, a finer k-mesh than the energies' moved an energy of adsorption by up to 0.02 eV (0.8%), a wider cell (where the site was the same) by 0.006 eV (0.3%), and more held layers by 0.04 eV (1.9%), where the percentages are of those energies' mean size. The clean slab has no moment in rev-vdW-DF2, but r²SCAN+rVV10 has a magnetic state that is 41 meV an atom lower, which isn't used.", "method": "Plane-wave PAW DFT in our DFT code. rev-vdW-DF2 made the structures and vibrations, from starts that learned potentials proposed, and r²SCAN+rVV10, optB88-vdW and RPBE are single points on those structures. optB88-vdW is close kin to rev-vdW-DF2, so their agreement shows little. RPBE has no dispersion, so it binds large fragments too weakly, to the slab and to each other. A star marks what is adsorbed. Energies are electronic, with no zero-point energy unless they say so. PET-MAD ran with D3 dispersion. The slab is Al32Co32, with its lowest 32 atoms held, in a cell of 0.91 nm² by 25 Å, with a dipole correction. Its k-mesh is 2×2 shifted for structures and 3×3 shifted for energies, which are extrapolated from a Gaussian smearing of 0.2 eV. Each energy had a search for lower electronic states. rev-vdW-DF2's also tested for a magnet, and the other methods have spin only where it found one. In a bond or a structure the slab's atoms are marked (s) and the layer's (l), and z is from the slab's highest atom under the layer alone. Atoms count as bonded within 1.22 times the sum of their covalent radii plus 0.1 Å, and hollows of different stacking aren't told apart. Wavenumbers are with the slab held still, so by the reduced mass the stretch of a bond to one of its atoms is too low, by up to about half where that atom is much the lighter. The layer is held still too, so the stretch of a heavy atom's bond to one of its light atoms can be several times too low. The layer's copies are spectators, and whatever the equation names is added to them. Every structure has that same count, which stay whole on the slab but are arranged anew, and its energy is taken against the layer alone, as its own search arranged it, which needn't be the lowest way. What is added can squeeze the spectators into the rest of a small cell, which can cost more than on a wide face at this coverage. Only a metal atom that is added, bare or in a complex, may bond to spectators, and not if one of its ligands is their like. Any other bond to one counts as another species, and so as another step. Whether such a layer would form, or last at a process's temperature, isn't tested here.", "the_layer_alone_in_rev-vdW-DF2": {"copies_by_their_bonds": {"I to 2 Al and 2 Co": 3}}, "known_errors": ["Against 9 binding energies of H, O and small molecules on Ru, Rh and Ir, derived from measurements, the mean absolute error was 0.33 eV (29% of the mean size) in rev-vdW-DF2, 0.49 (43%) in r²SCAN+rVV10, 0.33 (29%) in optB88-vdW and 0.29 (25%) in RPBE. In rev-vdW-DF2, all of them were too strong. RPBE's error is mostly that of NH₃ and two alkanes, which it binds too weakly or not at all. In rev-vdW-DF2, 7 differences between them of over 0.2 eV (0.61 on average) were 25% off, and 100% had the right sign. So rev-vdW-DF2 missed our pass mark (0.2 eV and 25%, with differences under 50% off and 85% right in sign). Trends between faces are barely tested. No measured case had a halogen, a precursor or a large ligand, or was on Mo or a compound.", "That check is of clean faces. Among spectators only two values were checked, water's binding among O on Ru and CO's barrier to burning among O on Rh (with 0.44 of a layer, against the measured 0.5), and the mean absolute error was 0.18 eV (20% of the mean size) in rev-vdW-DF2, 0.33 (37%) in r²SCAN+rVV10, 0.18 (21%) in optB88-vdW and 0.27 (30%) in RPBE. These are too few for a pass.", "A lower arrangement may exist. A fragment that is no step's reactant has seldom had such a start.", "Of 161 random states and tops on covered faces, a search twice as long from another seed found one lower by over 0.1 eV for 29 (18%), by 1.12 eV at most, and only a higher one for 25. It found one for 1 of the 2 that had none.", "In 14 random cases with no spin in the narrower cells, VASP's r²SCAN+rVV10 gave the saddles' heights over their two ends within 0.008 eV of this program's on average (1.0% of their mean size), and 0.04 eV at worst."], "search": "The learned potential PET-MAD relaxed 56 starts, and then 32 changes to the lowest. The starts brought the free molecule down onto the layer or into a hole in it, or took its poses from the clean face, so a lower form may lie behind a barrier. Some were set aside, as it broke up (21 starts); it left the surface (4 starts). Another learned potential relaxed the lowest again. DFT relaxed 5 of the proposed structures.", "reaction": "H2(g) → H2*", "its_energy_eV": {"covered": {"rev-vdW-DF2": -0.06, "r²SCAN+rVV10": -0.05, "optB88-vdW": -0.08, "RPBE": 0.01, "range": "0.09 eV, of values near zero (0.03 eV without RPBE)", "signs": "too near zero to tell"}, "clean": {"rev-vdW-DF2": -0.04, "r²SCAN+rVV10": -0.04, "optB88-vdW": -0.05, "RPBE": 0.0}}, "entrance": "PET-MAD pressed the molecule through the layer onto the slab and lifted it off in several ways, and DFT relaxed only the highest point of the lowest one or two, with the height of its centre held and springs that keep its bonds from stretching far, which can raise it. A point whose layer then moved by over 0.8 Å is passed over, so the easiest way in may be lower. It lay 3.6 Å from the slab, and at -0.06 eV against the free molecule in rev-vdW-DF2. So no clear barrier over the gas was seen, but the potential may hide one further in.", "in_rev-vdW-DF2": {"bonded": "it lies clear of the slab", "bonded_on_the_clean_face": "no bond to the slab", "bonds_to_the_slab_Å": "none, and the nearest contact is 3.41 Å", "own_bonds_Å": {"H1–H2": 0.75}, "bader_charge_e": -0.02, "bader_charges_e": {"H1": -0.01, "H2": -0.01}, "work_function_eV": {"the_layer_alone": 4.6, "with_it": 4.59}, "wavenumbers_cm-1": "74 89 113 121 152 4259", "to_the_nearest_spectators_Å": ["H1–I(l) 3.99", "H1–I(l) 4.01", "H2–I(l) 5.93"], "structure_Å": "H1 0.00 0.00 3.86; H2 0.42 -0.30 3.31; I(l) -3.45 -1.03 2.12; I(l) -0.17 3.61 2.12; I(l) -1.81 -5.66 2.09"}, "doubts": ["Some of these results are doubtful; see the notes after them."], "notes_on_the_results": {"doubts": ["In rev-vdW-DF2 4 of 5 starts of H2* didn't stay as they were. The lowest of those became 2 H*, 0.90 eV below the given state, which may be short-lived.", "On PET-MAD 21 of 56 starts of H2* broke up, so it may split where it reaches the slab, as most of those starts put it in a ready hole in the layer. Its state is only the lowest that stayed whole.", "In rev-vdW-DF2 2 of 5 starts of H2* on the clean face didn't stay as they were. The lowest of those became 2 H*, 1.39 eV below the given state, which may be short-lived.", "On PET-MAD 16 of 40 starts of H2* on the clean face broke up, so it may split as it lands. Its state is only the lowest that stayed whole."]}, "run_times": ["a search for a fragment's layers with the learned potential PET-MAD (74 atoms): 1,195 s on 16 vCPUs (AMD EPYC).", "anneals by molecular dynamics, and relaxations with a learned potential, and not DFT (67 atoms): 94 s on one shared H100.", "relaxations with a learned potential, and not DFT, 2 runs (67 to 69 atoms): 1 s each on one shared H100.", "rev-vdW-DF2 relaxation of a slab in our DFT code, 8 runs (67 to 69 atoms): 42 to 366 s each on 16 vCPUs (AMD EPYC, Intel Xeon).", "rev-vdW-DF2 single point on a slab in our DFT code, with a search for lower electronic states, 6 runs (67 to 69 atoms): 28 to 364 s each on 16 vCPUs (AMD EPYC, Intel Xeon).", "a search for a fragment's poses with the learned potential PET-MAD (66 atoms): 167 s on 16 vCPUs (AMD EPYC).", "a search for a fragment's poses among spectators with the learned potential PET-MAD (69 atoms): 362 s on 16 vCPUs (Intel Xeon).", "r²SCAN+rVV10 single point on a slab in our DFT code, with a search for lower electronic states, 4 runs (67 to 69 atoms): 112 to 216 s each on 16 vCPUs (AMD EPYC, Intel Xeon).", "optB88-vdW single point on a slab in our DFT code, with a search for lower electronic states, 4 runs (67 to 69 atoms): 30 to 50 s each on 16 vCPUs (AMD EPYC, Intel Xeon).", "RPBE single point on a slab in our DFT code, with a search for lower electronic states, 4 runs (67 to 69 atoms): 31 to 79 s each on 16 vCPUs (AMD EPYC, Intel Xeon).", "rev-vdW-DF2 force constants of an adsorbate by finite differences in our DFT code (69 atoms): 383 s on 16 vCPUs (Intel Xeon).", "rev-vdW-DF2 relaxation with a molecule's height held in our DFT code, with the learned potential PET-MAD choosing the steps, 2 runs (69 atoms): 51 to 92 s each on 16 vCPUs (AMD EPYC, Intel Xeon)."]}